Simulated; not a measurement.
{"formula": "BaLuCo4O7", "space_group": "Pna2_1", "property": "effective masses", "method": {"name": "r²SCAN+U without spin–orbit coupling or phonons, as the bare bands' conductivity masses, averaged over each edge's carriers at 300 K", "program": "The DFT code and BoltzTraP2 26.3.1"}, "notes": ["A carrier's mass is the harmonic mean over directions.", "The distance to the next band is the least at one k-point, among the states within 0.1 eV of the edge.", "A density-of-states mass is that of one band with both spins which would hold as many carriers.", "r²SCAN puts lutetium's filled 4f level too high, so it may form the valence top here or mix into it, where a real crystal's doesn't.", "The moments are held in their order, which a real crystal may have lost at 300 K. Another order, even of nearly the same energy, can halve or double a heavy mass.", "These masses can depend strongly on the U, and with the same U two codes differed by a quarter in one of our tests. Real carriers in such a crystal may hop as small polarons, which are left out.", "Coordinates of k are in the reciprocal axes of the conventional cell.", "The remaining notes are on the crystal's structure and ground state.", "In our tests on oxides, the gap in r²SCAN with a U missed measured ones by 0.5 eV on average, and was about as often too wide as too narrow.", "r²SCAN+U can choose the wrong magnetic order, or give one to a crystal that really has none."], "caution": "Some of these results are doubtful; see the notes after them.", "values": {"electron_mass_mₑ": 21, "electron_masses_by_direction_mₑ": {"along a": 17, "along b": 21, "along c": 25}, "electron_density_of_states_mass_mₑ": 9.3, "effective_density_of_conduction_states_at_300_K_per_cm3": 7.1e+20, "conduction_bottom_at": "near k = (0, 0.21, 0)", "distance_to_the_next_conduction_band_of_its_spin_eV": 0.0, "distance_to_the_conduction_bottom_of_the_other_spin_eV": 1.78, "hole_mass_mₑ": 13, "hole_masses_by_direction_mₑ": {"along c": 9.9, "along b": 14, "along a": 19}, "hole_density_of_states_mass_mₑ": 8.2, "effective_density_of_valence_states_at_300_K_per_cm3": 5.9e+20, "valence_top_at": "zone-boundary point k = (0, 0.5, 0.5)", "distance_to_the_next_valence_band_of_its_spin_eV": 0.0, "distance_to_the_valence_top_of_the_other_spin_eV": 0.07}, "structure": {"cell": {"a": 10.923, "b": 6.227, "c": 10.219}, "sites": [["Ba", "4a", 0.1657, 0.005, 0], ["Lu", "4a", 0.1725, 0.9959, 0.3751], ["Co", "4a", -0.0013, 0.5027, 0.9366], ["Co", "4a", 0.0824, 0.2366, 0.6817], ["Co", "4a", 0.0876, 0.7538, 0.6853], ["Co", "4a", 0.1715, 0.5016, 0.1854], ["O", "4a", 0.0017, 0.4892, 0.7422], ["O", "4a", 0.0092, 0.9934, 0.2393], ["O", "4a", 0.0664, 0.2198, 0.4979], ["O", "4a", 0.1069, 0.7261, 0.4967], ["O", "4a", 0.1648, 0.4572, 0.9976], ["O", "4a", 0.2425, 0.7779, 0.7817], ["O", "4a", 0.2455, 0.2788, 0.7209]], "relaxed_in": "r²SCAN+U (U = 2.3 eV on Co)", "starting_structure": "a calculated one from the Materials Project"}, "ground_state": {"method": "r²SCAN+U", "program": "dft", "energy_above_hull_meV_per_atom": 0, "magnetic_order": "ferrimagnetic"}, "notes_on_the_results": {"notes": ["Two bands of one spin meet at the valence top, to within 5 meV.", "The gap of these bands, 0.91 eV, is well under HSE06's, 1.95, but HSE06 can overstate the gaps of such compounds, so either may be the nearer."], "on_the_method": {"known_error": "We have no test on magnets or on bands as narrow as its electrons' and holes', whose masses depend strongly on the functional and the U, and whose real carriers often hop as small polarons."}}, "run_times": {"this_property": ["r²SCAN+U single point with band energies, 8 runs (52 atoms, 60 k-points, spin-polarised): from 73 s (bands at 1 k-point) to 18 min (bands at 160 k-points) on 16 vCPUs, summing to 44 min.", "BoltzTraP2, band interpolation and Boltzmann transport (52 atoms, 26 bands, 195 irreducible k-points): 5 s on 4 vCPUs (Intel Xeon).", "Together these used 12 vCPU-hours."]}}